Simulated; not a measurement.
{"property": "formation energy and charge levels of a defect in a 2D semiconductor or insulator", "host": "monolayer WSe₂ (2H)", "formula": "WSe2", "defect": "an interstitial of Hf inside the layer", "symbol": "Hf_i", "series": ["Interstitials in monolayer WSe₂, with what is put in changing", "Monolayers with Hf as an interstitial, with the host changing"], "method": "Plane-wave PAW DFT in our DFT code, on a free-standing monolayer that repeats only in its plane, with no symmetry and no vibrations. r²SCAN+rVV10 made 90 rough relaxations in a cell of 48 sites at one k-point, from different sites, remade bonds, random moves and net spins, and from the lowest neutral shapes among 120 relaxations in a learned potential. The search had no starts from the learned potential PET-MAD. In 3,051 other cases its starts gave a neutral form over 0.1 eV (4% of a typical gap) below the other first starts' in 1.0%, and such a form of another defect in 2.4%. That test covered only neutral states. r²SCAN+rVV10 relaxed the lowest few at each charge in the main cell of 108 sites at Γ, and HSE06, which has no dispersion here, relaxed the lowest few of those, and each charge's shape at the next. r²SCAN+rVV10 also tried HSE06's lowest. rev-vdW-DF2 relaxed only r²SCAN+rVV10's lowest, or failing that HSE06's. Each of these three functionals has its own lattice, which is held. Forces were brought under 0.025 eV/Å. The charges from −2 to +2 were tried. The screened hybrid is a single point on HSE06's structure. It is r²SCAN with a share of exact exchange that follows the sheet's calculated screening, from 6% at short range to 100% at long range. Spin–orbit coupling is only in the values that name it, which are single points with any moment along the normal. Each listed charge's lowest state in the main cell was tested by our DFT code's search for lower electronic states. A charged cell is corrected to a lone defect by our own form of the dielectric-slab correction (after Komsa and others, Phys. Rev. X 4, 031044), with r²SCAN+rVV10's static polarisabilities and the far atoms' potentials.", "lab_check_and_known_error": "This kind missed its lab check for levels, sites and ionisation energies, and passed it for the type of doping. The levels were measured by tunnelling in Mo and W dichalcogenides on substrates, while these sheets are free, and are themselves uncertain by 0.1 to 0.35 eV. With spin–orbit shifts added, HSE06's one-electron levels missed 21 measured depths by 0.30 eV on average (14% of the gap, against a mark of 10%), mostly by being shallower, and ordered 87% of clearly different pairs rightly. Its charge transition levels missed 12 by 0.29 eV (15%), the screened hybrid's by 0.27 (14%), and both ordered only 55% rightly. HSE06 had the measured type of doping in 24 of 26 cases, and the site, shape or spin in 10 of 14, some of them measured on thicker crystals, and two hosts' ionisation energies missed by 3% on average. Before doubtful measurements were set aside those were 25 of 29, 10 of 15 and, for three hosts, 6%. No formation energy was checked against a measurement. In r²SCAN+rVV10, and mostly in Mo and W dichalcogenides, a cell about twice as large moved formation energies and levels by 0.02 eV on average (under 1% of the mean energy or gap), though a shallow carrier's can move by 0.2. In that functional VASP repeated 49 formation energies to 0.02 eV on average (0.7% of their mean size), and 99 levels to under 0.01 eV (0.3% of the gap). In 59 cases from across this kind, a search with three times the starts found an HSE06 state that was over 0.1 eV lower (4% of a typical gap) at 10 of 195 charges, by up to 0.85 eV, though at none in a Mo or W dichalcogenide.", "definitions": "A defect counts as named while its guests stay near their sites and no other atom leaves its own by most of a bond. Other defects of the same atoms, such as swaps, weren't searched in full. Charge transition levels are thermodynamic, between the lowest shapes and spins found at each charge, and include the weakly screened energy of charging a sheet in vacuum. Of the band gaps, only the screened hybrid's and G₀W₀'s have that energy too, so a level just beyond another method's edge (a negative depth) can be inside a free sheet's gap. The screened hybrid's depths can be a few tenths of an eV too large, as its gap is mostly wider than G₀W₀'s and lacks spin–orbit coupling. A substrate or a dielectric would narrow the gap, and make donors and acceptors shallower. A carrier spreads over the cell if its mean weight on the outer half of the atoms is over 60% of that on all. A charge that is only such a carrier isn't counted, and a method that doesn't hold a charge has no value for its levels. A defect that is positive at mid-gap acts as a donor, and one that is negative as an acceptor, while a neutral one may still be a deep trap. There two charges are given where a level lies within 0.1 eV, and a neutral defect's spread carrier counts as given up. The screening length is 2π times the in-plane polarisability. One-electron levels are Kohn–Sham eigenvalues above that method's valence band, aligned by the far atoms with no charge correction. They're among the ten bands on either side of the last filled one, less those that spread over the cell. Without spin or spin–orbit coupling each holds two electrons. HSE06's solid reservoirs have r²SCAN+rVV10's cells, which are scaled to its own minimum unless they hold layers, chains or molecules. In a limit that is rich in one of the host's elements, the monolayer sets the other's, and no further compound is considered. A method in which the monolayer is unstable against its elements has no such limits. Heights count from the bent sheet, and nearest atoms are in Å from the defect's middle, with z along the normal. Moments are Hirshfeld's. A small v is a vacancy.", "notes": ["In HSE06 and r²SCAN+rVV10 neutral Hf_i is metastable, since the same atoms are lower as another defect, which is described at the end. No barrier between them was calculated, and no other neutral value is of that form.", "In HSE06 the level to the charge +2 lies well inside the valence band, and isn't listed.", "In r²SCAN+rVV10 the level to the charge -2 lies well inside the conduction band, and isn't listed."], "host_values": {"lattice_constants_Å": {"HSE06": [3.287], "r²SCAN+rVV10": [3.299], "rev-vdW-DF2": [3.304]}, "bonds_in_HSE06_Å": {"W–Se": [2.52]}, "band_gap_eV": {"HSE06": 2.08, "screened hybrid": 2.58, "r²SCAN+rVV10": 1.7, "rev-vdW-DF2": 1.6, "r²SCAN+rVV10 with spin–orbit coupling": 1.41, "G₀W₀ from r²SCAN, on HSE06's structure": 2.35}, "valence_band_from_the_vacuum_eV": {"HSE06": -5.47, "screened hybrid": -5.77, "r²SCAN+rVV10": -5.34, "rev-vdW-DF2": -5.31, "r²SCAN+rVV10 with spin–orbit coupling": -5.09}, "static_screening_length_in_r²SCAN+rVV10_Å": 44.1, "formation_energy_eV_per_formula_unit": {"HSE06": -1.94, "r²SCAN+rVV10": -1.62, "rev-vdW-DF2": -1.48}}, "formation_energy_when_neutral_eV": {"caution": "Some of these results are doubtful; see the notes after them.", "from hcp Hf": {"HSE06": 4.0, "r²SCAN+rVV10": 3.86, "rev-vdW-DF2": 3.95}, "notes_on_the_results": {"caution": ["At the charge 0 the same atoms were 1.5 eV lower as another defect, in HSE06, which isn't counted."]}}, "energy_released_as_the_free_neutral_atom_joins_the_sheet_eV": {"HSE06": 2.11, "r²SCAN+rVV10": 2.82, "rev-vdW-DF2": 2.53}, "charge_with_the_Fermi_level_at_mid_gap": {"HSE06": "0", "screened hybrid": "0", "r²SCAN+rVV10": "0", "rev-vdW-DF2": "0"}, "charges_stable_within_the_gap": {"HSE06": [1, 0, -1], "screened hybrid": [1, 0, -1]}, "charge_transition_levels": [{"transition": "(+1/0)", "caution": "Some of these results are doubtful; see the notes after them.", "from_the_vacuum_eV": {"HSE06": -5.25, "screened hybrid": -5.22, "r²SCAN+rVV10": -5.23, "rev-vdW-DF2": -5.28, "r²SCAN+rVV10 with spin–orbit coupling": -5.23}, "above_the_valence_band_eV": {"HSE06": 0.22, "screened hybrid": 0.54, "r²SCAN+rVV10": 0.12, "rev-vdW-DF2": 0.04, "r²SCAN+rVV10 with spin–orbit coupling": -0.14}, "below_the_conduction_band_eV": {"HSE06": 1.85, "screened hybrid": 2.03, "r²SCAN+rVV10": 1.58, "rev-vdW-DF2": 1.56, "r²SCAN+rVV10 with spin–orbit coupling": 1.55}, "notes_on_the_results": {"caution": ["At the charge 0 the same atoms were 1.5 eV lower as another defect, in HSE06, which isn't counted."]}}, {"transition": "(0/-1)", "caution": "Some of these results are doubtful; see the notes after them.", "from_the_vacuum_eV": {"HSE06": -3.57, "screened hybrid": -3.59, "r²SCAN+rVV10": -3.62, "rev-vdW-DF2": -3.65, "r²SCAN+rVV10 with spin–orbit coupling": -3.63}, "above_the_valence_band_eV": {"HSE06": 1.9, "screened hybrid": 2.17, "r²SCAN+rVV10": 1.72, "rev-vdW-DF2": 1.66, "r²SCAN+rVV10 with spin–orbit coupling": 1.46}, "below_the_conduction_band_eV": {"HSE06": 0.17, "screened hybrid": 0.4, "r²SCAN+rVV10": -0.02, "rev-vdW-DF2": -0.06, "r²SCAN+rVV10 with spin–orbit coupling": -0.05}, "notes_on_the_results": {"caution": ["At the charge 0 the same atoms were 1.5 eV lower as another defect, in HSE06, which isn't counted."]}}], "agreement_of_the_methods": "HSE06, r²SCAN+rVV10 and rev-vdW-DF2 agree on the sign of the formation energy from the elements, and span 0.14 eV, or 4% of the largest. HSE06, screened hybrid, r²SCAN+rVV10 and rev-vdW-DF2 agree on its charge at mid-gap. From the vacuum, the 4 functionals' (+1/0) levels span 0.06 eV, or 3% of HSE06's gap. From the vacuum, the 4 functionals' (0/-1) levels span 0.08 eV, or 4% of HSE06's gap.", "states": [{"charge": 1, "method": "HSE06", "net_spin_μB": 1, "structure": "One W lies in the sheet's middle plane, in a hollow, with 4 W at 2.45 (×2) and 3.86 (×2) Å, 1 Hf at 2.51 Å and 6 Se at 2.54 (×4) and 2.56 (×2) Å. One Hf lies 0.67 Å sideways from a site of W, with 6 Se at 2.47 (×2) and 2.94 (×4) Å and 5 W at 2.51, 2.88 (×2) and 3.42 (×2) Å. Of the host's atoms, these have drawn together: W–W from 3.29 to 2.92 Å (×2) and W–W from 3.29 to 2.93 Å (×2).", "largest_moments_μB": ["W 0.45", "Hf 0.24"], "Bader_charges_e": ["W +0.83", "Hf +1.65"], "one_electron_levels_in_the_gap_eV": {"HSE06": ["1.61: up, empty, 64% on W, 33% on Se", "1.85: up, empty, 68% on W, 32% on Se", "1.95: up, empty, 64% on W, 34% on Se", "0.88: down, empty, 53% on W, 27% on Se, 20% on Hf", "1.68: down, empty, 64% on W, 32% on Se", "1.87: down, empty, 68% on W, 32% on Se", "1.97: down, empty, 63% on W, 35% on Se"], "r²SCAN+rVV10 with spin–orbit coupling": ["0.27: empty", "1.02: empty", "1.06: empty", "1.19 (×2): empty", "1.31 (×2): empty"]}, "charge_correction_eV": 0.75, "nearest_atoms": ["W 1.09 0.63 0.00", "Hf -1.09 -0.63 0.00", "W 1.14 3.08 0.00", "W 3.23 -0.55 0.00", "Se -2.47 -1.43 1.88", "Se -2.47 -1.43 -1.87", "Se -0.49 1.74 1.65", "Se -0.49 1.73 -1.65", "Se 1.26 -1.29 1.65", "Se 1.26 -1.29 -1.65", "Se 2.80 1.62 1.62", "Se 2.80 1.62 -1.62", "W -2.25 -3.26 0.00", "W -3.95 -0.32 0.00", "W -2.23 2.59 0.00", "W 1.13 -3.23 0.00"]}, {"charge": 0, "method": "HSE06", "net_spin_μB": 0, "structure": "One W lies in the sheet's middle plane, in a hollow, with 3 W at 2.44 (×2) and 3.85 Å, 1 Hf at 2.51 Å and 6 Se at 2.55 Å. One Hf lies 0.61 Å sideways from a site of W, with 6 Se at 2.49 (×2) and 2.88 (×4) Å and 5 W at 2.51, 2.93 (×2) and 3.40 (×2) Å. Of the host's atoms, these have drawn together: W–W from 3.29 to 2.91 Å (×2) and W–W from 3.29 to 2.92 Å (×2).", "Bader_charges_e": ["W +0.76", "Hf +1.66"], "one_electron_levels_in_the_gap_eV": {"HSE06": ["0.27: filled, 54% on W, 29% on Se, 18% on Hf", "1.78: empty, 65% on W, 32% on Se", "2.05 (×2): empty, 65% on W, 34% on Se"], "r²SCAN+rVV10 with spin–orbit coupling": ["0.14 (×2): filled", "1.16 (×2): empty", "1.34 (×2): empty", "1.39 (×2): empty"]}, "nearest_atoms": ["W 1.09 0.63 0.00", "Hf -1.09 -0.63 0.00", "W 3.20 -0.60 0.00", "W 1.08 3.07 0.00", "Se -2.52 -1.45 1.86", "Se -2.52 -1.45 -1.86", "Se 2.76 1.59 1.65", "Se 2.76 1.59 -1.65", "Se -0.55 1.69 1.63", "Se -0.55 1.69 -1.63", "Se 1.19 -1.33 1.63", "Se 1.19 -1.32 -1.63", "W -4.01 -0.36 0.00", "W -2.31 -3.29 0.00", "W 1.06 -3.27 0.00", "W -2.30 2.55 0.00", "W 4.42 2.55 0.00"]}, {"charge": -1, "method": "HSE06", "net_spin_μB": 1, "structure": "One W lies in the sheet's middle plane, in a hollow, with 3 W at 2.45 (×2) and 3.83 Å, 1 Hf at 2.51 Å and 6 Se at 2.51 (×2) and 2.55 (×4) Å. One Hf lies 0.58 Å sideways from a site of W, with 6 Se at 2.50 (×2) and 2.88 (×4) Å and 5 W at 2.51, 2.94 (×2) and 3.41 (×2) Å. Of the host's atoms, these have drawn together: W–W from 3.29 to 2.89 Å (×2) and W–W from 3.29 to 2.91 Å (×2).", "largest_moments_μB": ["W 0.53", "W 0.06"], "Bader_charges_e": ["W +0.76", "Hf +1.66"], "one_electron_levels_in_the_gap_eV": {"HSE06": ["0.32: up, filled, 53% on W, 29% on Se, 18% on Hf", "1.32: up, filled, 70% on W, 28% on Se", "2.03: up, empty, 60% on W, 37% on Se", "0.38: down, filled, 54% on W, 28% on Se, 18% on Hf", "1.99: down, empty, 60% on W, 36% on Se"], "r²SCAN+rVV10 with spin–orbit coupling": ["0.20: filled", "0.25: filled", "1.09: filled", "1.33: empty", "1.37: empty"]}, "charge_correction_eV": 0.72, "nearest_atoms": ["W 1.09 0.63 0.00", "Hf -1.09 -0.63 0.00", "W 3.20 -0.62 0.00", "W 1.07 3.08 0.00", "Se -2.53 -1.46 1.86", "Se -2.53 -1.46 -1.86", "Se 2.73 1.58 1.65", "Se 2.73 1.58 -1.65", "Se -0.56 1.69 1.62", "Se -0.56 1.69 -1.63", "Se 1.18 -1.33 1.62", "Se 1.18 -1.34 -1.63", "W -4.02 -0.38 0.00", "W -2.33 -3.29 0.00", "W 1.06 -3.28 0.00", "W -2.31 2.56 0.00", "W 4.40 2.54 0.00"], "next_states_found": [{"higher_by_eV": {"HSE06": 0.83}, "net_spin_μB": 1, "structure": "One W lies 1.07 Å along the normal and 0.41 Å sideways from a site of W, with 4 Se at 2.37 (×2), 2.45 and 3.23 Å, 1 Hf at 2.48 Å and 6 W at 3.19 (×2), 3.62 (×2) and 3.80 (×2) Å. From it, that site's other neighbours are 3 Se at 3.93 and 3.95 (×2) Å. One Hf lies 1.41 Å along the normal and 0.35 Å sideways from a site of W, with 4 Se at 2.48 (×2), 2.55 and 3.26 Å and 7 W at 2.48, 3.34 (×2), 3.69 (×2) and 3.83 (×2) Å."}]}], "lowest_neutral_shapes_of_the_search": [{"method": "r²SCAN+rVV10, roughly, in the small cell", "above_the_lowest_eV": 0.0, "net_spin_μB": 0, "structure": "One W lies in the sheet's middle plane, in a hollow, with 4 W at 2.44 (×2), 3.86 and 3.88 Å, 1 Hf at 2.49 Å and 6 Se at 2.55 Å. One Hf lies 0.59 Å sideways from a site of W, with 6 Se at 2.48 (×2), 2.85 (×2) and 2.90 (×2) Å and 5 W at 2.49, 2.87, 2.91, 3.36 and 3.43 Å. Of the host's atoms, these have drawn together: W–W from 3.30 to 2.84 Å, W–W from 3.30 to 2.87 Å and W–W from 3.30 to 2.88 Å (×2)."}, {"method": "r²SCAN+rVV10, roughly, in the small cell", "above_the_lowest_eV": 1.08, "net_spin_μB": 2, "structure": "One W lies 1.15 Å along the normal from a site of W, with 3 Se at 2.37 Å, 1 Hf at 2.52 Å and 6 W at 3.50 Å. From it, that site's other neighbours are 3 Se at 3.96 Å. One Hf lies 1.37 Å along the normal from a site of W, with 3 Se at 2.47 Å and 7 W at 2.52 and 3.59 (×6) Å."}, {"method": "r²SCAN+rVV10, roughly, in the small cell", "above_the_lowest_eV": 2.04, "net_spin_μB": 0, "structure": "One Hf lies in the sheet's middle plane, in a hollow, with 6 W at 2.46 (×3) and 3.87 (×3) Å and 6 Se at 2.60 Å. Of the host's atoms, these have drawn together: W–W from 3.30 to 2.81 Å (×2), W–W from 3.30 to 2.84 Å (×2) and W–W from 3.30 to 2.85 Å (×2)."}], "the_same_neutral_atoms_as_another_defect": {"lower_by_eV": {"HSE06": 1.51, "r²SCAN+rVV10": 1.61}, "method": "HSE06", "net_spin_μB": 0, "structure": "One W lies 0.24 Å outwards and 1.03 Å sideways from a site of Se, with 3 Se at 2.27 and 2.50 (×2) Å, 3 W at 2.59 (×2) and 3.38 Å and 1 Hf at 3.35 Å. One Se lies 1.85 Å outwards and 0.56 Å sideways from a site of Se, with 1 W at 2.27 Å. One Hf lies on a site of W, with 6 Se at 2.59 (×2), 2.62 (×2) and 2.70 (×2) Å and 7 W at 3.30 (×2), 3.32 (×2), 3.35 and 3.37 (×2) Å. Those two sites are 4.14 Å apart."}, "run_times": ["r²SCAN+rVV10 single point in our DFT code (48 atoms): 18 s on 4 vCPUs (AMD EPYC).", "r²SCAN+rVV10 rough relaxations of the search, up to eight in turn, in our DFT code, 16 runs (49 atoms): 244 to 2,773 s each on 4 vCPUs (AMD EPYC 9755).", "relaxations with a learned potential, and not DFT (49 atoms): 13 s on one shared H100.", "r²SCAN+rVV10 single point in our DFT code, 6 runs (108 to 109 atoms): 36 to 160 s each on 16 vCPUs (AMD EPYC, AMD EPYC 9755).", "r²SCAN+rVV10 relaxation in our DFT code, 10 runs (109 atoms): 123 to 444 s each on 16 vCPUs (AMD EPYC 9755, Intel Xeon 6975P-C, Intel Xeon Platinum 8488C).", "HSE06 single point in our DFT code (108 atoms): 14 s on one H200.", "HSE06 relaxation in our DFT code, 9 runs (109 atoms): 13 to 36 s each on one H100.", "r²SCAN+rVV10 search for a lower electronic state in our DFT code, 5 runs (109 atoms): 442 to 1,527 s each on 16 vCPUs (AMD EPYC 9755, Intel Xeon 6975P-C).", "HSE06 search for a lower electronic state in our DFT code, 5 runs (109 atoms): 45 to 120 s each on one H100.", "screened hybrid single point in our DFT code (108 atoms): 24 s on one H100.", "screened hybrid single point with a search for a lower electronic state in our DFT code, 4 runs (109 atoms): 52 to 134 s each on one H100.", "rev-vdW-DF2 single point in our DFT code (108 atoms): 27 s on 16 vCPUs (AMD EPYC).", "rev-vdW-DF2 relaxation with a search for a lower electronic state in our DFT code, 4 runs (109 atoms): 88 to 427 s each on 16 vCPUs (AMD EPYC 9755).", "r²SCAN+rVV10 spin–orbit single point in our DFT code (108 atoms): 14 s on one H100.", "r²SCAN+rVV10 spin–orbit single point with a search for a lower electronic state in our DFT code, 4 runs (109 atoms): 20 to 55 s each on one H100."]}